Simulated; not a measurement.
{"formula": "Y4SiSe2S", "space_group": "P2/m", "property": "band gap", "method": {"name": "HSE06, without phonons or spin–orbit coupling", "program": "dft", "known_error": "In our tests HSE06 closed several narrow gaps, of up to 0.3 eV, and an optical one of 0.75 eV. A zero can also be false where the real crystal has a lower symmetry."}, "notes": ["The calculation keeps the crystal's symmetry, so it could miss a gap that needs orbitals or charges to order, or atoms to pair."], "values": {"band_gap_eV": 0.0}, "structure": {"cell": {"a": 6.992, "b": 4.046, "c": 7.092, "beta": 109.23}, "sites": [["Y", "2m", 0.2522, 0, 0.7681], ["Y", "2n", 0.2417, 0.5, 0.2337], ["Si", "1a", 0, 0, 0], ["Se", "1f", 0, 0.5, 0.5], ["Se", "1g", 0.5, 0, 0.5], ["S", "1e", 0.5, 0.5, 0]], "relaxed_in": "r²SCAN", "starting_structure": "a calculated one from the Alexandria database"}, "ground_state": {"method": "r²SCAN", "program": "dft", "energy_above_hull_meV_per_atom": 6, "band_gap_eV": 0.0, "magnetic_order": "none"}, "run_times": {"this_property": ["HSE06 single point with band energies (8 atoms, 80 k-points, bands at 7 k-points): 20 s on 16 vCPUs (AMD EPYC)."]}}